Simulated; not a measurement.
{"formula": "MgGa3Sn", "space_group": "Pmmn", "property": "Mössbauer parameters", "of": {"nucleus": "119Sn"}, "method": {"name": "r²SCAN", "program": "dft", "known_error": "In our tests its isomer shifts missed 27 measured ones by 0.12 mm/s on average, and its splittings were typically a quarter off, and too large for tin(II)."}, "notes": ["The parameters are for atoms at rest. Velocities are for the γ ray of 23.87 keV. The splitting has the sign of eQVzz, for the excited level's tabulated quadrupole moment Q of −132 mb (Stone, IAEA, INDC(NDS)-0833, 2021).", "The isomer shift is against CaSnO₃ or SnO₂, from the density at the nucleus by a straight line that is fitted to the measured shifts of 27 sites. How well it ranks similar crystals hasn't been tested.", "Spin–orbit coupling is left out, which can move the gradients at and beside Sn. In our tests it moved some heavy elements' by next to nothing, and Bi's in Bi₂Se₃ by over half.", "The remaining notes are on the crystal's structure and ground state.", "r²SCAN puts grey tin, the reference for Sn, about 0.1 eV per atom too far below white tin, the metal (against the real difference in Mehl et al., arXiv:2010.07168). So a metal's formation energy can be about 0.1 eV too high for each Sn atom, as our fit to measured intermetallics also finds, with a wide scatter. That changes its energy above the hull only where elemental Sn is a competing phase."], "caution": "The crystal's structure or ground state is in some doubt; see the notes after the results.", "values": {"sites": {"Sn": {"isomer_shift_mm_per_s": 2.8, "quadrupole_splitting_mm_per_s": 0.22, "Vzz_1e21_V_per_m2": -2.6, "asymmetry": 0.08, "Vzz_axis": "along c (towards a neighbouring Ga)"}}}, "structure": {"origin_choice": 2, "cell": {"a": 4.06, "b": 6.499, "c": 7.944}, "sites": [["Mg", "2a", 0.25, 0.25, 0.1623], ["Ga", "2b", 0.25, 0.75, 0.0909], ["Ga", "4e", 0.25, 0.0444, 0.7616], ["Sn", "2b", 0.25, 0.75, 0.4933]], "relaxed_in": "r²SCAN", "starting_structure": "a calculated one from the Alexandria database"}, "ground_state": {"method": "r²SCAN", "program": "dft", "energy_above_hull_meV_per_atom": 183, "magnetic_order": "none"}, "notes_on_the_results": {"notes": ["By Löwdin's projections, Sn's valence shell holds 1.56 s and 2.26 p electrons, of which the p orbital along the axis of Vzz holds 0.75 electrons, and the two across it 0.75 each on average. These counts move charge from anions to cations, so they compare only between sites with like neighbours, and to about 0.03 electron. In our tests an imbalance of under 0.2 electron followed the gradient poorly. In a few test crystals an s electron was worth about +3.6 mm/s of shift, and a p electron −0.4.", "The remaining notes are on the crystal's structure and ground state.", "The crystal's relaxation moved far from the starting structure."]}, "run_times": {"this_property": ["r²SCAN single point with electric field gradients, 2 runs (10 atoms): 11 s (924 k-points) and 20 s (1,890 k-points) on 16 vCPUs (AMD EPYC).", "r²SCAN single point (10 atoms, 420 k-points): 52 s on 4 vCPUs (Intel Xeon).", "Together these used 12 vCPU-minutes."]}}